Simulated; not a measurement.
{"formula": "LaGdO3", "space_group": "Ia-3", "property": "random alloy", "of": {"alloy": "(La1-xGdx)2O3", "x": 0.5}, "method": {"name": "r²SCAN on a special quasirandom cell of 40 atoms, at 0 K and without the entropy of mixing; the gap is HSE06's without spin–orbit coupling, from that cell's highest filled level to its lowest empty one", "program": "The DFT code, and icet 4.0 for the arrangement"}, "notes": ["The gap is that of one small arrangement, whose outermost levels may lie on a few atoms, so it can differ in a larger cell.", "r²SCAN can choose the wrong magnetic order for an end member, or give one to a crystal that really has none.", "The distances are means over each shared site's 6 nearest atoms.", "La is spread evenly over 2 kinds of site, though real atoms may prefer one."], "structure": {"cell": {"a": 11.087}, "sites": [[{"La": 0.5, "Gd": 0.5}, "8a", 0, 0, 0], [{"La": 0.5, "Gd": 0.5}, "24d", 0.2799, 0, 0.25], ["O", "48e", 0.1007, 0.1401, 0.6288]], "relaxed_in": "r²SCAN", "starting_structure": "one between the relaxed La2O3 and Gd2O3, both begun in the structure of La2O3, which is a calculated one from the Materials Project"}, "values": {"band_gap_eV": 5.01, "mixing_energy_meV_per_atom": 12.6, "interaction_parameter_eV_per_shared_site": 0.126, "formation_energy_eV_per_atom": -3.688, "net_spin_moment_μB_per_atom": 0.0, "mean_sizes_of_spin_moments_in_atomic_spheres_μB": {"Gd": 6.86}, "density_g_per_cm3": 6.71, "volume_Å3_per_atom": 17.03, "volume_above_vegards_law_percent": -0.1, "mean_nearest_neighbour_distances_Å": {"La–O": 2.43, "Gd–O": 2.34}}, "ground_state": {"method": "r²SCAN", "program": "dft", "energy_above_hull_meV_per_atom": 13}, "notes_on_the_results": {"notes": ["The cell's spins were started in the ferrimagnetic order that was found for Gd2O3. No other start was tried, so a lower state may exist, and a real alloy's spins may be disordered. The mixing energy is taken from each end member's own lowest state, which for La2O3 has no moments.", "The structure is the supercell's average, in La2O3's symmetry, and the atoms lie up to 0.14 Å from its sites. A learned potential took the relaxation's first steps, and DFT finished it.", "The formation energy is relative to ferromagnetic hcp Gd, double hcp La and O₂ molecules.", "Another structure of this formula, one built by analogy with a form of GdErO₃, in space group C2, lies 3 meV per atom above the crystal, which counts as a tie, and has nearly the same volume."], "on_the_method": {"known_error": "In our tests on crystals other than halides to which it gave 4 to 6 eV, HSE06 missed 14 measured band gaps by 0.4 eV on average, nearly always too narrow, and 28 edges of absorption by as much, either way."}}, "run_times": {"this_property": ["The learned potential PET-MAD, first guess at the structure, which DFT may not use (40 atoms): 15 s on 4 vCPUs (AMD EPYC).", "r²SCAN single point, 61 runs: from 11 s (40 atoms, 4×4×4 k-mesh) to 2.0 min (40 atoms, 4×4×4 k-mesh, spin-polarised) on 16 vCPUs (AMD EPYC), summing to 31 min.", "r²SCAN single point (40 atoms, 16 k-points, spin-polarised, light settings): 38 s on 4 vCPUs (AMD EPYC).", "r²SCAN relaxation, 3 runs (40 atoms): from 13 s (3×3×3 k-mesh, 6 steps) to 70 s (18 k-points, spin-polarised, 5 steps) on 16 vCPUs (AMD EPYC), summing to 1.7 min.", "r²SCAN single point with band energies, 7 runs (40 atoms): from 12 s (3×3×3 k-mesh, bands at 19 k-points) to 4.7 min (4×4×4 k-mesh, bands at 81 k-points, spin-polarised) on 16 vCPUs (AMD EPYC), summing to 11 min.", "The learned potential PET-OMat, first guess at the structure, which DFT may not use (40 atoms): 12 s on 4 vCPUs (AMD EPYC).", "The learned potential PET-OMat, relaxations of the shaken end members, with the choice of their supercell (40 atoms): 27 s on 4 vCPUs (AMD EPYC).", "icet and the learned potential PET-OMat, search for a special quasirandom structure, and its relaxation to start DFT from (40 atoms): 38 s on 4 vCPUs (AMD EPYC).", "HSE06 single point with band energies (40 atoms, 8 k-points, bands at 1 k-point, spin-polarised): 99 s on 32 vCPUs (AMD EPYC).", "Together these used 13 vCPU-hours.", "Its runs, timed or not, include those on its pure end members."]}}